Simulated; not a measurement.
{"formula": "K3HSe2O8", "space_group": "C2/c", "property": "electronic permittivity and Born charges", "method": {"name": "HSE06 perturbation theory, with the ions held, on the structure from r²SCAN", "program": "dft", "known_error": "In our tests of HSE06 on 19 crystals without moments, the electronic permittivity was typically 2% from the measured one, and at worst 35% too low, but no tested crystal was molecular or hydrogen-bonded."}, "notes": ["The indices and the reflectance, at normal incidence, hold well below the gap and above the vibrations, and the polarisability is by Clausius and Mossotti's relation. A single permittivity is a mean over directions, and the single index and the reflectance follow from the mean electronic permittivity. The principal indices are listed lowest first, and the birefringence is their spread.", "Tensors have x along a and y in the plane of a and b, and a Born tensor is that of the atom at its site's listed position, with a row for each direction of the field. An element's sites are numbered in the structure's order.", "The remaining notes are on the crystal's structure and ground state.", "The gap in r²SCAN is typically 20 to 30% too narrow, by our tests."], "caution": "Some of these results are doubtful; see the notes after them.", "structure": {"cell": {"a": 14.928, "b": 5.904, "c": 10.088, "beta": 103.78}, "sites": [["K", "4e", 0, 0.2391, 0.25], ["K", "8f", 0.1947, 0.2662, 0.6518], ["H", "4a", 0, 0, 0], ["Se", "8f", 0.1166, 0.2293, 0.9612], ["O", "8f", 0.0015, 0.1739, 0.9364], ["O", "8f", 0.1287, 0.4624, 0.8808], ["O", "8f", 0.155, 0.2506, 0.1267], ["O", "8f", 0.1592, 0.0082, 0.9001]], "relaxed_in": "r²SCAN", "starting_structure": "a measured one from the Crystallography Open Database"}, "values": {"electronic_permittivity": 2.38, "refractive_index": 1.54, "principal_refractive_indices": [1.524, 1.547, 1.553], "birefringence": 0.03, "reflectance_below_the_gap": 0.045, "electronic_polarisability_Å3_per_formula_unit": 16.2, "electronic_permittivity_tensor": [[2.36, 0, -0.04], [0, 2.41, 0], [-0.04, 0, 2.36]], "born_charges_e": [{"site": "K1", "mean": 1.2, "tensor": [[1.08, 0, -0.04], [0, 1.26, 0], [0, 0, 1.26]]}, {"site": "K2", "mean": 1.26, "tensor": [[1.29, 0.07, 0.03], [0.06, 1.24, -0.03], [0.01, -0.02, 1.26]]}, {"site": "H", "mean": 0.96, "tensor": [[0.46, 1.3, -0.8], [0.39, 1.78, -0.89], [-0.21, -0.67, 0.65]]}, {"site": "Se", "mean": 3.04, "tensor": [[3.29, 0.16, 0.03], [0.39, 2.94, 0.11], [-0.11, 0.02, 2.89]]}, {"site": "O1", "mean": -1.53, "tensor": [[-1.92, -0.87, 0.27], [-0.49, -1.63, 0.35], [0.02, 0.28, -1.04]]}, {"site": "O2", "mean": -1.27, "tensor": [[-1.04, -0.15, 0.1], [-0.14, -1.57, 0.33], [0.08, 0.33, -1.19]]}, {"site": "O3", "mean": -1.3, "tensor": [[-1.1, -0.06, -0.16], [-0.07, -1.04, -0.15], [-0.05, -0.07, -1.75]]}, {"site": "O4", "mean": -1.29, "tensor": [[-1.3, 0.33, 0.16], [0.18, -1.46, -0.21], [0.15, -0.24, -1.12]]}]}, "ground_state": {"method": "r²SCAN", "program": "dft", "energy_above_hull_meV_per_atom": 0, "magnetic_order": "none"}, "notes_on_the_results": {"notes": ["The structure's stability wasn't tested in HSE06. In r²SCAN a vibration at Γ is imaginary, at 613i cm⁻¹."]}, "run_times": {"this_property": ["HSE06 single point (28 atoms, 9 k-points): 16 s on 16 vCPUs (AMD EPYC).", "HSE06 DFPT permittivity and Born charges with their ground state (28 atoms, 9 k-points, further k-points of its own for the field's response): 96 s on 16 vCPUs (AMD EPYC).", "Together these used 30 vCPU-minutes."]}}